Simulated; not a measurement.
{"formula": "RbGa7", "space_group": "R-3m", "property": "Bader charges", "method": {"name": "r²SCAN, with Bader's analysis of the density", "program": "our DFT code", "known_error": "In our tests on over 100 crystals, our DFT code's and VASP's mean charges of an element differed by 0.01 e in the median, and by about 0.3 e at most, in perchlorates, where our DFT code's match a calculation with all the electrons."}, "notes": ["Sites are numbered by element in the order of the structure's list, and are given only where an element's atoms differ by 0.05 e or more.", "A Bader charge is not an oxidation state: in a salt it's usually smaller, and in an alloy it also counts how the atoms share the space.", "Our own script averages the atoms' charges, and gives any maximum of the density on a bond between two like atoms of a non-metal or metalloid to those atoms.", "Electrons between the atoms, as in an electride, count as an atom's unless the density has a maximum there."], "values": {"mean_charges_e": {"Rb": 0.76, "Ga": -0.11}, "charges_of_unlike_sites_e": {"Ga1": -0.08, "Ga2": -0.09, "Ga3": -0.13}, "mean_basin_volumes_Å3": {"Rb": 28.3, "Ga": 21.6}}, "structure": {"cell": {"a": 6.628, "c": 28.36}, "sites": [["Rb", "6c", 0, 0, 0.1952], ["Ga", "6c", 0, 0, 0.4554], ["Ga", "18h", 0.1329, 0.8671, 0.6851], ["Ga", "18h", 0.1392, 0.8608, 0.0767]], "relaxed_in": "r²SCAN", "starting_structure": "a measured one from the Crystallography Open Database"}, "ground_state": {"method": "r²SCAN", "program": "our DFT code", "energy_above_hull_meV_per_atom": 0, "magnetic_order": "none"}, "run_times": {"this_property": ["Our DFT code, r²SCAN single point with Bader charges (16 atoms, 256 k-points): 13 s on 16 vCPUs (AMD EPYC)."]}}